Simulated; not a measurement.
{"series": "Core levels after adsorption of Ti(NMe2)4 on Si(100)", "what_changes": "how the surface is ended", "about": "These values are gathered from the members' own records, and the series may have further members that aren't given here. A pair of members is compared in the methods that have both. The methods disagree on it if two put it in opposite orders, each by more than any stated margin, and it's otherwise too close to tell if one is within that margin. Signs are counted likewise. A percentage is null where the mean size is within the margin. Agreement between methods doesn't show that they're right.", "quantities": [{"quantity": "Ti 2p3/2 binding energy from the clean face's vacuum level, in eV", "methods_and_checks": ["Plane-wave PAW DFT in VASP 6.6.1, as the difference of total energies with and without a core hole, corrected on a surface for the hole's periodic images. Each functional takes the same structure, which r²SCAN+rVV10 in our DFT code relaxed, mostly from a learned potential's proposal. Each element's binding energies are tied to one measured line, so the functionals' agreement on their size shows little, and it's their changes between members that test them. The runs have a frozen core, and on our test molecules r²SCAN's 2p shifts of Al, Si, P and S were on average 6 to 7% larger than all-electron PySCF's, by up to 0.6 eV, and some metals' were off by as large a share or more. A small shift whose initial- and final-state parts nearly cancel can be off by a larger one. A member with unlike atoms of an element gives the sort that its note names. Unless the quantity names an element, that atom can be of another element from one member to the next, as the one that binds comes first. Outside metals each face has its own zero, its vacuum level, so a change of binding energy between faces includes that of their potentials, and spectra wouldn't show it as it stands. Members can differ in their site and coverage, and their own records have the known errors."], "members": [{"member": "bare Si(100), with buckled dimers (p(2×2))", "note": "2p3/2 of Ti in Ti(NMe2)4, bonded to 4 N, and to 2 Si of the surface; its own record has a doubt; its sort is unchecked against measurements. Its energy was slow to settle, probably as electrons drifted into a level that the hole pulls down, so every functional's value may include some or all of that transfer.", "HSE06": 460.62, "PBEsol": 460.33}, {"member": "Si(100)-(2×1), with one F on each dimer atom", "note": "2p3/2 of Ti in Ti(NMe2)4, bonded to 4 N, and to F of the surface; its own record has a doubt; its sort is unchecked against measurements", "r²SCAN": 461.92, "HSE06": 461.9, "PBEsol": 461.59}]}, {"quantity": "shift from free Ti(NMe2)4's Ti bonded to 4 N, in eV", "methods_and_checks": ["Plane-wave PAW DFT in VASP 6.6.1, as the difference of total energies with and without a core hole, corrected on a surface for the hole's periodic images. Each functional takes the same structure, which r²SCAN+rVV10 in our DFT code relaxed, mostly from a learned potential's proposal. Each element's binding energies are tied to one measured line, so the functionals' agreement on their size shows little, and it's their changes between members that test them. The runs have a frozen core, and on our test molecules r²SCAN's 2p shifts of Al, Si, P and S were on average 6 to 7% larger than all-electron PySCF's, by up to 0.6 eV, and some metals' were off by as large a share or more. A small shift whose initial- and final-state parts nearly cancel can be off by a larger one. A member with unlike atoms of an element gives the sort that its note names. Unless the quantity names an element, that atom can be of another element from one member to the next, as the one that binds comes first. Outside metals each face has its own zero, its vacuum level, so a change of binding energy between faces includes that of their potentials, and spectra wouldn't show it as it stands. Members can differ in their site and coverage, and their own records have the known errors."], "members": [{"member": "bare Si(100), with buckled dimers (p(2×2))", "note": "2p3/2 of Ti in Ti(NMe2)4, bonded to 4 N, and to 2 Si of the surface; counted from free Ti(NMe2)4's Ti bonded to 4 N; its own record has a doubt; its sort is unchecked against measurements. Its energy was slow to settle, probably as electrons drifted into a level that the hole pulls down, so every functional's value may include some or all of that transfer.", "HSE06": 0.05, "PBEsol": 0.02}, {"member": "Si(100)-(2×1), with one F on each dimer atom", "note": "2p3/2 of Ti in Ti(NMe2)4, bonded to 4 N, and to F of the surface; counted from free Ti(NMe2)4's Ti bonded to 4 N; its own record has a doubt; its sort is unchecked against measurements", "r²SCAN": 1.35, "HSE06": 1.33, "PBEsol": 1.29}]}, {"quantity": "N 1s binding energy from the clean face's vacuum level, in eV", "methods_and_checks": ["Plane-wave PAW DFT in VASP 6.6.1, as the difference of total energies with and without a core hole, corrected on a surface for the hole's periodic images. Each functional takes the same structure, which r²SCAN+rVV10 in our DFT code relaxed, mostly from a learned potential's proposal. Each element's binding energies are tied to one measured line, so the functionals' agreement on their size shows little, and it's their changes between members that test them. The runs have a frozen core, and on our test molecules r²SCAN's 2p shifts of Al, Si, P and S were on average 6 to 7% larger than all-electron PySCF's, by up to 0.6 eV, and some metals' were off by as large a share or more. A small shift whose initial- and final-state parts nearly cancel can be off by a larger one. A member with unlike atoms of an element gives the sort that its note names. Unless the quantity names an element, that atom can be of another element from one member to the next, as the one that binds comes first. Outside metals each face has its own zero, its vacuum level, so a change of binding energy between faces includes that of their potentials, and spectra wouldn't show it as it stands. Members can differ in their site and coverage, and their own records have the known errors."], "members": [{"member": "bare Si(100), with buckled dimers (p(2×2))", "note": "1s of N in Ti(NMe2)4, bonded to 2 C and Ti, and to Si of the surface; its own record has a doubt; its sort is unchecked against measurements", "r²SCAN": 404.24, "HSE06": 404.32, "PBEsol": 404.27}, {"member": "Si(100)-(2×1), with one F on each dimer atom", "note": "1s of N in Ti(NMe2)4, bonded to 2 C and Ti, and to Si of the surface; its own record has a doubt; its sort is unchecked against measurements", "r²SCAN": 404.92, "HSE06": 405.07, "PBEsol": 404.98}], "agreement": {"margin": 0.1, "all methods": {"on_each_member's_sign": {"agree": 2, "disagree": 0}, "on_each_pair's_order": {"agree": 1, "disagree": 0}}, "HSE06 against r²SCAN": {"on_each_member's_sign": {"agree": 2, "disagree": 0}, "on_each_pair's_order": {"agree": 1, "disagree": 0}, "mean_difference": 0.115, "mean_absolute_difference_as_percent_of_the_mean_size": 0.0, "mean_absolute_difference_in_changes_between_members_as_percent_of_their_mean_size": 10.3}, "PBEsol against r²SCAN": {"on_each_member's_sign": {"agree": 2, "disagree": 0}, "on_each_pair's_order": {"agree": 1, "disagree": 0}, "mean_difference": 0.045, "mean_absolute_difference_as_percent_of_the_mean_size": 0.0, "mean_absolute_difference_in_changes_between_members_as_percent_of_their_mean_size": 4.4}}}, {"quantity": "shift from free Ti(NMe2)4's N bonded to 2 C and Ti, in eV", "methods_and_checks": ["Plane-wave PAW DFT in VASP 6.6.1, as the difference of total energies with and without a core hole, corrected on a surface for the hole's periodic images. Each functional takes the same structure, which r²SCAN+rVV10 in our DFT code relaxed, mostly from a learned potential's proposal. Each element's binding energies are tied to one measured line, so the functionals' agreement on their size shows little, and it's their changes between members that test them. The runs have a frozen core, and on our test molecules r²SCAN's 2p shifts of Al, Si, P and S were on average 6 to 7% larger than all-electron PySCF's, by up to 0.6 eV, and some metals' were off by as large a share or more. A small shift whose initial- and final-state parts nearly cancel can be off by a larger one. A member with unlike atoms of an element gives the sort that its note names. Unless the quantity names an element, that atom can be of another element from one member to the next, as the one that binds comes first. Outside metals each face has its own zero, its vacuum level, so a change of binding energy between faces includes that of their potentials, and spectra wouldn't show it as it stands. Members can differ in their site and coverage, and their own records have the known errors."], "members": [{"member": "bare Si(100), with buckled dimers (p(2×2))", "note": "1s of N in Ti(NMe2)4, bonded to 2 C and Ti, and to Si of the surface; counted from free Ti(NMe2)4's N bonded to 2 C and Ti; its own record has a doubt; its sort is unchecked against measurements", "r²SCAN": 1.4, "HSE06": 1.42, "PBEsol": 1.27}, {"member": "Si(100)-(2×1), with one F on each dimer atom", "note": "1s of N in Ti(NMe2)4, bonded to 2 C and Ti, and to Si of the surface; counted from free Ti(NMe2)4's N bonded to 2 C and Ti; its own record has a doubt; its sort is unchecked against measurements", "r²SCAN": 2.09, "HSE06": 2.17, "PBEsol": 1.98}], "agreement": {"margin": 0.1, "all methods": {"on_each_member's_sign": {"agree": 2, "disagree": 0}, "on_each_pair's_order": {"agree": 1, "disagree": 0}}, "HSE06 against r²SCAN": {"on_each_member's_sign": {"agree": 2, "disagree": 0}, "on_each_pair's_order": {"agree": 1, "disagree": 0}, "mean_difference": 0.05, "mean_absolute_difference_as_percent_of_the_mean_size": 2.9, "mean_absolute_difference_in_changes_between_members_as_percent_of_their_mean_size": 8.7}, "PBEsol against r²SCAN": {"on_each_member's_sign": {"agree": 2, "disagree": 0}, "on_each_pair's_order": {"agree": 1, "disagree": 0}, "mean_absolute_difference_as_percent_of_the_mean_size": 6.9, "mean_absolute_difference_in_changes_between_members_as_percent_of_their_mean_size": 2.9}}}, {"quantity": "C 1s binding energy from the clean face's vacuum level, in eV", "methods_and_checks": ["Plane-wave PAW DFT in VASP 6.6.1, as the difference of total energies with and without a core hole, corrected on a surface for the hole's periodic images. Each functional takes the same structure, which r²SCAN+rVV10 in our DFT code relaxed, mostly from a learned potential's proposal. Each element's binding energies are tied to one measured line, so the functionals' agreement on their size shows little, and it's their changes between members that test them. The runs have a frozen core, and on our test molecules r²SCAN's 2p shifts of Al, Si, P and S were on average 6 to 7% larger than all-electron PySCF's, by up to 0.6 eV, and some metals' were off by as large a share or more. A small shift whose initial- and final-state parts nearly cancel can be off by a larger one. A member with unlike atoms of an element gives the sort that its note names. Unless the quantity names an element, that atom can be of another element from one member to the next, as the one that binds comes first. Outside metals each face has its own zero, its vacuum level, so a change of binding energy between faces includes that of their potentials, and spectra wouldn't show it as it stands. Members can differ in their site and coverage, and their own records have the known errors."], "members": [{"member": "bare Si(100), with buckled dimers (p(2×2))", "note": "1s of C in Ti(NMe2)4, bonded to 3 H and N; its own record has a doubt; its sort is unchecked against measurements", "r²SCAN": 290.7, "HSE06": 290.73, "PBEsol": 290.55}, {"member": "Si(100)-(2×1), with one F on each dimer atom", "note": "1s of C in Ti(NMe2)4, bonded to 3 H and N; its own record has a doubt; its sort is unchecked against measurements", "r²SCAN": 291.79, "HSE06": 291.79, "PBEsol": 291.73}], "agreement": {"margin": 0.1, "all methods": {"on_each_member's_sign": {"agree": 2, "disagree": 0}, "on_each_pair's_order": {"agree": 1, "disagree": 0}}, "HSE06 against r²SCAN": {"on_each_member's_sign": {"agree": 2, "disagree": 0}, "on_each_pair's_order": {"agree": 1, "disagree": 0}, "mean_difference": 0.015, "mean_absolute_difference_as_percent_of_the_mean_size": 0.0, "mean_absolute_difference_in_changes_between_members_as_percent_of_their_mean_size": 2.8}, "PBEsol against r²SCAN": {"on_each_member's_sign": {"agree": 2, "disagree": 0}, "on_each_pair's_order": {"agree": 1, "disagree": 0}, "mean_difference": -0.105, "mean_absolute_difference_as_percent_of_the_mean_size": 0.0, "mean_absolute_difference_in_changes_between_members_as_percent_of_their_mean_size": 8.3}}}, {"quantity": "shift from free Ti(NMe2)4's C bonded to 3 H and N, in eV", "methods_and_checks": ["Plane-wave PAW DFT in VASP 6.6.1, as the difference of total energies with and without a core hole, corrected on a surface for the hole's periodic images. Each functional takes the same structure, which r²SCAN+rVV10 in our DFT code relaxed, mostly from a learned potential's proposal. Each element's binding energies are tied to one measured line, so the functionals' agreement on their size shows little, and it's their changes between members that test them. The runs have a frozen core, and on our test molecules r²SCAN's 2p shifts of Al, Si, P and S were on average 6 to 7% larger than all-electron PySCF's, by up to 0.6 eV, and some metals' were off by as large a share or more. A small shift whose initial- and final-state parts nearly cancel can be off by a larger one. A member with unlike atoms of an element gives the sort that its note names. Unless the quantity names an element, that atom can be of another element from one member to the next, as the one that binds comes first. Outside metals each face has its own zero, its vacuum level, so a change of binding energy between faces includes that of their potentials, and spectra wouldn't show it as it stands. Members can differ in their site and coverage, and their own records have the known errors."], "members": [{"member": "bare Si(100), with buckled dimers (p(2×2))", "note": "1s of C in Ti(NMe2)4, bonded to 3 H and N; counted from free Ti(NMe2)4's C bonded to 3 H and N (the mean of 8 such atoms, at 290.83 eV in r²SCAN, which lie from 290.77 to 290.88); its own record has a doubt; its sort is unchecked against measurements", "r²SCAN": -0.13, "PBEsol": -0.25}, {"member": "Si(100)-(2×1), with one F on each dimer atom", "note": "1s of C in Ti(NMe2)4, bonded to 3 H and N; counted from free Ti(NMe2)4's C bonded to 3 H and N (the mean of 8 such atoms, at 290.83 eV in r²SCAN, which lie from 290.77 to 290.88); its own record has a doubt; its sort is unchecked against measurements", "r²SCAN": 0.96, "HSE06": 0.94, "PBEsol": 0.93}]}, {"quantity": "shift from the substrate's own line, of a surface atom that the species has changed, in eV", "methods_and_checks": ["Plane-wave PAW DFT in VASP 6.6.1, as the difference of total energies with and without a core hole, corrected on a surface for the hole's periodic images. Each functional takes the same structure, which r²SCAN+rVV10 in our DFT code relaxed, mostly from a learned potential's proposal. Each element's binding energies are tied to one measured line, so the functionals' agreement on their size shows little, and it's their changes between members that test them. The runs have a frozen core, and on our test molecules r²SCAN's 2p shifts of Al, Si, P and S were on average 6 to 7% larger than all-electron PySCF's, by up to 0.6 eV, and some metals' were off by as large a share or more. A small shift whose initial- and final-state parts nearly cancel can be off by a larger one. A member with unlike atoms of an element gives the sort that its note names. Unless the quantity names an element, that atom can be of another element from one member to the next, as the one that binds comes first. Outside metals each face has its own zero, its vacuum level, so a change of binding energy between faces includes that of their potentials, and spectra wouldn't show it as it stands. Members can differ in their site and coverage, and their own records have the known errors."], "members": [{"member": "bare Si(100), with buckled dimers (p(2×2))", "note": "2p3/2 of surface Si bonded to 3 Si, and to N of the species; its own record has a doubt; its sort is unchecked against measurements", "r²SCAN": 0.45, "HSE06": 0.47, "PBEsol": 0.39}, {"member": "Si(100)-(2×1), with one F on each dimer atom", "note": "2p3/2 of surface Si bonded to F and 3 Si, and to N of the species; its own record has a doubt; its sort is unchecked against measurements", "r²SCAN": 1.18, "HSE06": 1.22, "PBEsol": 1.05}], "agreement": {"margin": 0.1, "all methods": {"on_each_member's_sign": {"agree": 2, "disagree": 0}, "on_each_pair's_order": {"agree": 1, "disagree": 0}}, "HSE06 against r²SCAN": {"on_each_member's_sign": {"agree": 2, "disagree": 0}, "on_each_pair's_order": {"agree": 1, "disagree": 0}, "mean_difference": 0.03, "mean_absolute_difference_as_percent_of_the_mean_size": 3.7, "mean_absolute_difference_in_changes_between_members_as_percent_of_their_mean_size": 2.7}, "PBEsol against r²SCAN": {"on_each_member's_sign": {"agree": 2, "disagree": 0}, "on_each_pair's_order": {"agree": 1, "disagree": 0}, "mean_difference": -0.095, "mean_absolute_difference_as_percent_of_the_mean_size": 11.7, "mean_absolute_difference_in_changes_between_members_as_percent_of_their_mean_size": 9.6}}}]}